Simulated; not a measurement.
{"formula": "GaSe2", "space_group": "Pm", "property": "relaxed structure and formation energy", "method": {"name": "r²SCAN+rVV10", "program": "dft", "known_error": "On layered crystals in our tests, it missed measured formation enthalpies by 0.08 eV per atom and volumes by 1.9% on average. Its competing phases and elements may have used any of our builds. Put on one zero, their energies agreed within 0.13 meV per atom in nine of ten, but about one magnetic run in fifty ended in another state."}, "notes": ["A learned potential took the relaxation's first steps, and DFT finished it. No distortion of lower symmetry was looked for, except any that an order of spins or orbitals brings, so the crystal may be unstable against one.", "The hull is built from a list of measured and predicted phases of these elements, in the same method. Most of those were relaxed by a learned potential and then loosely by DFT, which in a few left the potential's cell as it was.", "A label such as Ga1 counts that element's sites, in the structure's order.", "The formation energy is relative to α-Ga and trigonal Se."], "caution": "Some of these results are doubtful; see the notes after them.", "structure": {"cell": {"a": 5.867, "b": 3.723, "c": 7.082, "beta": 102.98}, "sites": [["Ga", "1a", 0, 0, 0], ["Ga", "1b", 0.2765, 0.5, 0.7404], ["Se", "1a", 0.2922, 0, 0.4964], ["Se", "1a", 0.4132, 0, 0.9957], ["Se", "1a", 0.9043, 0, 0.3063], ["Se", "1b", 0.8606, 0.5, 0.7764]], "relaxed_in": "r²SCAN+rVV10", "before_relaxation": {"source": "a calculated one from the Alexandria database", "space_group": "P1", "cell": {"a": 3.802, "b": 6.169, "c": 7.331, "alpha": 103.91, "beta": 93.79, "gamma": 91.77}, "sites": [["Ga", "1a", 0, 0, 0], ["Ga", "1a", 0.4941, 0.2446, 0.7402], ["Se", "1a", 0.0283, 0.392, 0.957], ["Se", "1a", 0.4839, 0.3484, 0.4453], ["Se", "1a", 0.4955, 0.8478, 0.7512], ["Se", "1a", 0.5029, 0.9856, 0.24]]}}, "values": {"formation_energy_eV_per_atom": -0.473, "energy_above_hull_meV_per_atom": 105, "cohesive_energy_eV_per_atom": 3.29, "band_gap_eV": 0.31, "gap_is_direct": false, "least_direct_gap_eV": 0.39, "density_g_per_cm3": 5.02, "volume_Å3_per_atom": 25.12, "magnetic_order": "none", "dimensions_of_bonding": 2, "is_polar": true, "nearest_neighbours_Å": {"Ga–Se": 2.36, "Se–Se": 2.37}, "neighbours": {"Ga1": "4 Se (1 at 2.36, 1 at 2.43 and 2 at 2.46 Å) [GaSe₄ tetrahedron, angles 98 to 119°]", "Ga2": "5 Se (1 at 2.51, 2 at 2.56 and 2 at 2.59 Å) [GaSe₅ square pyramid]", "Se1": "1 Se at 2.37 Å and 2 Ga at 2.56 Å", "Se2": "3 Ga (1 at 2.43 and 2 at 2.59 Å)", "Se3": "1 Ga at 2.36 Å and 1 Se at 2.37 Å (Ga–Se–Se 97°)", "Se4": "3 Ga (2 at 2.46 and 1 at 2.51 Å)"}, "shortest_distances_of_other_pairs_Å": {"Ga–Ga": 3.29}, "lowest_mixture_of_other_formulas": [{"formula": "Ga2Se3", "space_group": "Cc", "share_of_atoms": 0.833, "formation_energy_eV_per_atom": -0.694, "structure_is_from": "the Materials Project"}, {"formula": "Se", "share_of_atoms": 0.167}], "energy_above_that_mixture_meV_per_atom": 105}, "notes_on_the_results": {"notes": ["With a gap as narrow as this crystal's, r²SCAN+rVV10 can put the wrong valley lowest, as it does in Ge.", "The crystal's relaxation began in space group P1 with 6 atoms in the primitive cell, and ended within 0.03 Å of the higher symmetry of space group Pm.", "Through its 4 Se, Ga1 shares edges with 2 Ga, and corners with 2 Ga (Ga–Se–Ga 98°). Through its 5 Se, Ga2 shares edges with 4 Ga.", "The strongest bonds, judged by their lengths, form layers, and the shortest contact between those is Se–Se at 3.21 Å.", "Another structure of this formula, one from the Materials Project in space group I-43m, lies 143 meV per atom above the crystal.", "No moments survive from a start with parallel spins.", "The band gap is indirect, from the zone-boundary point k = (0, 0, 0.5) to a point near k = (0.16, 0, 0.18). The least direct gap lies at a point near k = (0.16, 0, 0.2). Here k is in the reciprocal axes of the conventional cell.", "In r²SCAN+rVV10, a gap as narrow as this crystal's is often half the real one, or less."]}, "run_times": {"relaxation_and_ground_state": ["The learned potential PET-MAD, first guess at the structure, which DFT may not use (6 atoms): 15 s on 4 vCPUs (AMD EPYC).", "r²SCAN+rVV10 single point, 3 runs (6 atoms): from 9 s (90 k-points, light settings) to 20 s (60 k-points, spin-polarised) on 4 vCPUs (AMD EPYC), summing to 48 s.", "r²SCAN+rVV10 relaxation, 3 runs (6 atoms): from 21 s (112 k-points, 13 steps) to 29 s (280 k-points, 6 steps) on 16 vCPUs (AMD EPYC), summing to 72 s.", "r²SCAN+rVV10 single point with band energies (6 atoms, 168 k-points, bands at 428 k-points): 15 s on 16 vCPUs (AMD EPYC).", "r²SCAN+rVV10 single point with band energies, 2 runs (6 atoms, 168 k-points): 19 s (bands at 30 k-points) and 21 s (bands at 38 k-points) on 4 vCPUs (AMD EPYC).", "Together these used 30 vCPU-minutes."]}}